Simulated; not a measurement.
{"formula": "LaNi2Si", "space_group": "R-3m", "property": "Bader charges", "method": {"name": "r²SCAN, with Bader's analysis of the density", "program": "our DFT code", "known_error": "In our tests on over 100 crystals, our DFT code's and VASP's mean charges of an element differed by 0.01 e in the median, and by about 0.3 e at most, in perchlorates, where our DFT code's match a calculation with all the electrons."}, "notes": ["A Bader charge is not an oxidation state: in a salt it's usually smaller, and in an alloy it also counts how the atoms share the space.", "Our own script averages the atoms' charges, and gives any maximum of the density on a bond between two like atoms of a non-metal or metalloid to those atoms.", "Electrons between the atoms, as in an electride, count as an atom's unless the density has a maximum there."], "values": {"mean_charges_e": {"La": 1.43, "Ni": -0.64, "Si": -0.15}, "mean_basin_volumes_Å3": {"La": 22.4, "Ni": 15.2, "Si": 16.6}}, "structure": {"cell": {"a": 3.985, "c": 15.147}, "sites": [["La", "3a", 0, 0, 0], ["Ni", "6c", 0, 0, 0.1977], ["Si", "3b", 0, 0, 0.5]], "relaxed_in": "r²SCAN", "starting_structure": "a measured one from the Crystallography Open Database"}, "ground_state": {"method": "r²SCAN", "program": "our DFT code", "energy_above_hull_meV_per_atom": 0, "magnetic_order": "none"}, "run_times": {"this_property": ["Our DFT code, r²SCAN single point with Bader charges (4 atoms, 4,000 k-points): 21 s on 4 vCPUs (AMD EPYC)."]}}